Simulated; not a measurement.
{"formula": "SrS", "space_group": "Fm-3m", "property": "relaxed structure and ground state", "method": {"name": "vdW-DF3-opt2", "program": "VASP 6.6.1", "in_general": "The crystal is relaxed with density functional theory in VASP, a plane-wave PAW code, using vdW-DF3-opt2, a nonlocal van der Waals functional, with spin. DFT starts from a learned potential's guess (PET-MAD or PET-OMat) where that lies near the starting structure, and from the starting structure too where the guess goes far. A few collinear magnetic orders are tried wherever a moment survives, and the relaxation keeps the starting symmetry unless such an order lowers it. All this is at 0 K, for perfectly ordered crystals, without zero-point energy, spin–orbit coupling or a Hubbard U. VASP gives the energies, forces and stresses, and our own optimiser moves the atoms and the cell, with the stress corrected for the finite cutoff."}, "values": {"volume_Å3_per_atom": 26.9, "density_g_per_cm3": 3.69, "formation_energy_eV_per_atom": -2.299, "band_gap_eV": 2.37, "least_direct_gap_eV": 2.84, "magnetic_order": "none"}, "structure": {"cell": {"a": 5.993}, "sites": [["Sr", "4a", 0, 0, 0], ["S", "4b", 0.5, 0.5, 0.5]], "relaxed_in": "vdW-DF3-opt2", "starting_structure": "a measured one from the Crystallography Open Database", "before_relaxation": {"space_group": "Fm-3m", "cell": {"a": 6.019}, "sites": [["Sr", "4a", 0, 0, 0], ["S", "4b", 0.5, 0.5, 0.5]]}}, "measured": ["Measured at an unlisted temperature: a = 6.019 Å (Rutt et al., Chemical Communications, 2006; COD 7101265). The relaxed volume is 1.3% smaller."], "notes_on_the_results": {"notes": ["Relaxed SrS: space group Fm-3m, 2 atoms in the primitive cell, 26.90 Å³ per atom, 3.69 g/cm³", "Neighbours: Sr has 6 S at 3.00 Å [SrS₆ octahedron]. S has 6 Sr at 3.00 Å.", "Formation energy: −2.299 eV per atom, from fcc Sr (space group Fm-3m) and orthorhombic S₈ (space group Fddd).", "Magnetism: no moments survive from a start with parallel spins.", "Band gap (vdW-DF3-opt2): 2.37 eV, indirect, from Γ to X. The least direct gap is 2.84 eV, at X."]}, "run_times": {"this_calculation": ["VASP, vdW-DF3-opt2 single point, 2 runs (2 atoms): 9 s (7×7×7 k-mesh) and 14 s (5×5×5 k-mesh, spin-polarised, light settings) on 16 vCPUs.", "The learned potential PET-OMat, finite-difference Hessian to precondition DFT's relaxation (2 atoms): 8 s on 4 vCPUs (AMD EPYC).", "VASP, vdW-DF3-opt2 relaxation (2 atoms, 5×5×5 k-mesh, 3 steps): 45 s on 16 vCPUs (AMD EPYC).", "VASP, vdW-DF3-opt2 single point with band energies (2 atoms, 6×6×6 k-mesh, bands at 52 k-points): 32 s on 16 vCPUs (AMD EPYC).", "Together these used 27 vCPU-minutes."]}}